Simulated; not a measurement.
{"formula": "Ce3ScHf2P6", "space_group": "C2/m", "property": "electric field gradients and quadrupole couplings", "method": {"name": "r²SCAN", "program": "dft", "known_error": "In our tests on 74 crystals, none a known magnet or with a U, 83 quadrupole couplings lay typically 10% from the measured ones, but small ones can be far off, and in four salts with nearly degenerate d orbitals Fe's Mössbauer splittings were mostly 1.6 to 3 times too large."}, "notes": ["The gradients are for atoms at rest. Vzz is the tensor's principal value of largest size. A coupling is the size of eQVzz/h, for the isotope's tabulated quadrupole moment Q (Stone, IAEA, INDC(NDS)-0833, 2021). A site's number counts its element's sites in the structure's order.", "Spin–orbit coupling is left out, which can move the gradients at and beside Ce and Hf. In our tests it moved some heavy elements' by next to nothing, and Bi's in Bi₂Se₃ by over half.", "The gradients are those of the magnetic state, whose order, uneven filling of the orbitals or slight distortion can give a site a gradient or an asymmetry that the structure's symmetry forbids. Where it makes a site's atoms differ, the largest is given. An NQR line leaves out the hyperfine field of that order, which would split it.", "The remaining notes are on the crystal's structure and ground state.", "r²SCAN leaves the 4f electron of trivalent Ce at the Fermi level, which can make an insulator a metal. A partly filled 4f shell has several states in r²SCAN, and a calculation can end in one that is up to 0.1 eV per atom above the lowest.", "r²SCAN can give a metal moments that are too large, or that the real one lacks, and can choose the wrong order."], "caution": "Some of these results are doubtful; see the notes after them.", "values": {"sites": {"Ce1": {"Vzz_1e21_V_per_m2": null}, "Ce2": {"Vzz_1e21_V_per_m2": null}, "Sc": {"Vzz_1e21_V_per_m2": -0.69, "asymmetry": 0.08, "Vzz_axis": "at 54° to its shortest bond (to P)", "isotope": "45Sc", "quadrupole_coupling_size_MHz": 3.67, "highest_NQR_line_MHz": 0.786}, "Hf": {"Vzz_1e21_V_per_m2": -2.68, "asymmetry": 0.1, "isotope": "177Hf", "quadrupole_coupling_size_MHz": 218, "highest_NQR_line_MHz": 46.7}, "P1": {"Vzz_1e21_V_per_m2": -0.1, "asymmetry": 0.71}, "P2": {"Vzz_1e21_V_per_m2": -0.11, "asymmetry": 0.69}}}, "structure": {"cell": {"a": 6.78, "b": 11.744, "c": 6.878, "beta": 109.19}, "sites": [["Ce", "2a", 0, 0, 0], ["Ce", "4g", 0, 0.3347, 0], ["Sc", "2d", 0, 0.5, 0.5], ["Hf", "4h", 0, 0.1669, 0.5], ["P", "4i", 0.2371, 0, 0.7205], ["P", "8j", 0.2423, 0.3318, 0.7221]], "relaxed_in": "r²SCAN", "starting_structure": "a calculated one from the Alexandria database"}, "ground_state": {"method": "r²SCAN", "program": "dft", "energy_above_hull_meV_per_atom": 18, "magnetic_order": "antiferromagnetic", "kind_of_order_is_decided_in_this_method": false}, "notes_on_the_results": {"notes": ["In 10²¹ V/m², Vzz comes out as −1.88 (asymmetry 0.22) at Ce1 and +0.95 (asymmetry 0.73) at Ce2. That isn't given as a value, since the f shell may be partly filled, and this calculation can't be relied on for which of its orbitals are filled.", "At Hf, P1 and P2, a coarser mesh of k-points may change the gradient by up to a quarter, or by 0.04 × 10²¹ V/m² where it is small.", "The remaining notes are on the crystal's structure and ground state.", "The magnetic order is undecided, since the lowest states are too close to rank with confidence."]}, "run_times": {"this_property": ["r²SCAN single point with electric field gradients (24 atoms, 405 k-points, spin-polarised): 11 min on 32 vCPUs (AMD EPYC).", "r²SCAN single point with electric field gradients (24 atoms, 196 k-points, spin-polarised): 1.7 h on 16 vCPUs (Intel Xeon).", "Together these used 33 vCPU-hours."]}}